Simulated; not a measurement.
{"formula": "BaZrPt", "space_group": "P4/nmm", "property": "optical response and colour of a metal", "method": {"name": "r²SCAN", "program": "dft", "known_error": "In our tests on 21 metals, its reflectance near 633 nm missed the measured one by 4 percentage points in the median, but by 19 to 28 in copper, TiN and AuAl₂, and in an earlier test by 38 in VN."}, "notes": ["The spectrum is that of independent particles, without local fields or spin–orbit coupling. The free electrons' damping isn't calculated, but taken as 0.1 eV. The transitions between bands are smeared by 0.1 eV, and their lifetimes, which would smooth peaks and dips, are left out.", "A reflectance is a flat surface's at normal incidence, and the colour is that of its mirror reflection in daylight. They and ε are means over polarisations. The film is free-standing and has that mean ε, and the sunlight is AM1.5G. The sphere is far smaller than the wavelength, and a value for a range is a mean over photon energy. The dip is the lowest clear local minimum from 390 to 750 nm, and its place is only rough.", "The lowest plasmon is taken as the first energy at which ε₁ rises through zero with an ε₂ under 2, or under 5 if that zero is sharp. The strongest peak of energy loss can lie far higher. Over 8 eV ε₁ often grazes zero, so the plasmon can be many eV wide, and another zero could have counted. Its energy hasn't been tested against measurement."], "structure": {"origin_choice": 2, "cell": {"a": 4.822, "c": 7.442}, "sites": [["Ba", "2c", 0.25, 0.25, 0.3759], ["Zr", "2a", 0.75, 0.25, 0], ["Pt", "2c", 0.25, 0.25, 0.8356]], "relaxed_in": "r²SCAN", "starting_structure": "a calculated one from the Alexandria database"}, "values": {"unscreened_plasma_energy_of_free_electrons_eV": 3.66, "least_unscreened_plasma_energy_over_polarisations_eV": 2.85, "polarisation_of_plasmon_and_onset": "across c", "lowest_plasmon_eV": 10.51, "interband_onset_eV": null, "reflectance_percent": {"450 nm": 42, "550 nm": 38, "633 nm": 46, "650 nm": 47}, "permittivity_at_633_nm": {"ε1": -0.19, "ε2": 12}, "dip_in_reflectance": {"wavelength_nm": 520, "reflectance_percent": 36}, "interband_ε2": {"0.5 eV": 18, "0.75 eV": 16, "1 eV": 14, "1.25 eV": 17, "1.5 eV": 22, "2 eV": 12, "3 eV": 11, "5 eV": 7.6}, "plasmonic_quality_−ε1/ε2_at_633_nm": 0.02, "colour_CIELAB": {"L*": 69, "a*": 9, "b*": -2, "C*": 9}, "sunlight_absorbed_by_an_opaque_piece_percent": 52, "daylight_through_a_10_nm_film_percent": 40, "width_of_hyperbolic_range_eV": 0.0, "absorption_of_a_small_sphere_in_water_um2_per_um3": {"400 to 700 nm": 19, "700 to 1350 nm": 7.1}, "mean_interband_ε2_from_800_to_2500_nm": 17}, "ground_state": {"method": "r²SCAN", "program": "dft", "energy_above_hull_meV_per_atom": 53, "magnetic_order": "none"}, "notes_on_the_results": {"notes": ["The free electrons' plasma energy is 3.66 eV (4.0 across c and 2.9 along c). The plasmon is given for light polarised across c, where the crystal conducts best. That polarisation's ε₁ first rises through zero at 0.94 eV, but with an ε₂ of 17 that is too damped to count as a plasmon. The lowest zero that is sharp, or has little loss, is the plasmon at 10.51 eV. By axis, the lowest plasmons are: none under 8 eV (a zero at 0.94 eV is too damped) across c and 5.76 eV (a zero at 0.88 eV is too damped) along c.", "Up to 8 eV, the mean ε₂ of the transitions between bands has local peaks of 22 at 1.5 eV, 12 at 2.8 eV and 11 at 3.5 eV. For light polarised across c, the ε₂ of the transitions between bands is already over 1 at 0.3 eV, the lowest energy that is looked at, so no onset is given. A clear window, in which it stays under 1 just above the plasmon, is looked for only where the plasmon lies under 5 eV.", "At 633 nm, by axis, ε is 0.28 + 12i across c and −1.2 + 12i along c. Depending on the polarisation, it reflects 45% across c and 48% along c, a contrast of 3 points.", "Between 0.5 and 5 eV, a small sphere of it in water absorbs with its most prominent peak at 3.20 eV, where its cross-section for each volume is 33 μm² per μm³ and ε is −0.45 + 8.4i for the polarisation that absorbs most. By 5 eV that cross-section has risen further, to 66. The sphere's plasmon needs ε₁ near −3.5 and a small ε₂.", "From 5.77 eV to 6.24 eV, ε₁ is negative for one polarisation and positive for another, and that is the widest of several such stretches. But to count as hyperbolic it has to be larger in size than ε₂ in both, and no such range is 0.05 eV wide. Within that stretch it comes nearest at 6.07 eV, where ε is −2.2 + 7.4i across c and 1.8 + 6.3i along c."]}, "run_times": {"this_property": ["r²SCAN single point with independent-particle optics (6 atoms, 384 k-points, 192-point k-mesh for the optics, 120 bands, k·p interpolation between the k-points): 66 s on 4 vCPUs (Intel Xeon)."]}}